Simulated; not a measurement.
{"formula": "Ca3Sc2ZrAs6", "space_group": "C2/m", "property": "band gap", "method": {"name": "HSE06, without phonons or spin–orbit coupling", "program": "dft", "known_error": "In our tests HSE06 closed several narrow gaps, of up to 0.3 eV, and an optical one of 0.75 eV. A zero can also be false where the real crystal has a lower symmetry."}, "structure": {"cell": {"a": 6.903, "b": 11.943, "c": 7.156, "beta": 108.73}, "sites": [["Ca", "2a", 0, 0, 0], ["Ca", "4g", 0, 0.333, 0], ["Sc", "4h", 0, 0.1666, 0.5], ["Zr", "2d", 0, 0.5, 0.5], ["As", "4i", 0.243, 0, 0.7234], ["As", "8j", 0.2403, 0.3342, 0.7237]], "relaxed_in": "r²SCAN", "starting_structure": "a calculated one from the Alexandria database"}, "values": {"band_gap_eV": 0.0}, "ground_state": {"method": "r²SCAN", "program": "dft", "energy_above_hull_meV_per_atom": 69, "band_gap_eV": 0.0, "magnetic_order": "none"}, "run_times": {"this_property": ["HSE06 single point with band energies (12 atoms, 63 k-points, bands at 13 k-points): 34 s on 16 vCPUs (AMD EPYC)."]}}